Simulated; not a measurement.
{"formula": "Pd(AsF6)2", "space_group": "P-1", "property": "phonon spectrum", "method": {"name": "harmonic phonons by finite displacements in r²SCAN+rVV10", "program": "The DFT code for the forces and phonopy 4.13 for the dynamical matrices, with our own scripts for the force constants, their interpolation and the sums", "known_error": "In our tests of r²SCAN on magnetic insulators, mostly with a U, the highest optical frequency at Γ, without any longitudinal shift, was typically 1% from the measured one and at worst 35% (17 crystals), and the entropy, which lacks the spins' part, up to 22% too low (4). Those tests had phonopy's usual interpolation, and not this one, which hasn't been tested against measurement. It's least sure for the softest sound waves, which it can make too stiff or too soft, and so for the displacements, above all in layers, chains or molecules."}, "notes": ["The force constants are from frozen waves at 8 distinct wavevectors, on a superlattice that is at least 9 Å across. One further wave was calculated apart, and the interpolation doesn't use it.", "The LO–TO splitting is from Born charges and ε∞ found by perturbation theory with PBEsol+U, on the crystal as relaxed in PBEsol+U, with a U of 3.5 eV on Pd, so the longitudinal modes and the highest frequency are less sure than the rest.", "The optical frequencies at Γ are without the shift of the longitudinal modes.", "The sums over the modes are given whether or not the crystal survives to each temperature, and leave out anharmonicity, thermal expansion and the spins' part.", "An instability between the calculated wavevectors could be missed, as could a weak one to a uniform strain.", "The Debye temperature is that of a Debye spectrum with the same mean frequency, and can lie far from the usual one, which rests on the sound waves.", "Wavevectors q are in the reciprocal axes of the conventional cell.", "The remaining notes are on the crystal's structure and ground state.", "Without a U, the gap in r²SCAN+rVV10 of a compound with moments on an open d shell can be several times too narrow.", "r²SCAN+rVV10 can choose the wrong magnetic order, or give one to a crystal that really has none."], "caution": "Some of these results are doubtful; see the notes after them.", "structure": {"cell": {"a": 4.863, "b": 5.332, "c": 8.384, "alpha": 105.23, "beta": 90.36, "gamma": 117.65}, "sites": [["Pd", "1a", 0, 0, 0], ["As", "2i", 0.2461, 0.487, 0.7352], ["F", "2i", -0.0205, 0.2812, 0.8583], ["F", "2i", 0.0201, 0.732, 0.4386], ["F", "2i", 0.0623, 0.716, 0.7803], ["F", "2i", 0.4203, 0.2711, 0.721], ["F", "2i", 0.4872, 0.2767, 0.357], ["F", "2i", 0.5082, 0.2775, 0.0643]], "relaxed_in": "r²SCAN+rVV10", "starting_structure": "a calculated one from the Materials Cloud three-dimensional crystals database, as copied in the data set Massive Atomic Diversity"}, "values": {"has_imaginary_modes": false, "highest_frequency_cm-1": 783, "optical_frequencies_at_gamma_cm-1": [74, 79, 89, 94, 100, 106, 134, 137, 174, 175, 177, 200, 239, 242, 252, 259, 270, 286, 342, 346, 350, 351, 359, 367, 373, 374, 389, 396, 405, 415, 487, 488, 504, 506, 595, 634, 721, 721, 728, 733, 746, 767], "highest_longitudinal_frequency_at_gamma_cm-1": 783, "frequencies_at_zone_boundary_cm-1": {"q = (0, 0, 1/2)": [25, 34, 47, 58, 76, 93, 94, 106, 108, 114, 134, 166, 176, 183, 209, 240, 242, 249, 258, 274, 286, 345, 349, 355, 356, 365, 367, 368, 379, 389, 397, 416, 422, 487, 488, 504, 506, 632, 635, 720, 722, 732, 733, 768, 772], "q = (0, 1/2, 0)": [50, 61, 63, 71, 88, 93, 96, 102, 108, 112, 135, 151, 168, 176, 203, 243, 249, 259, 260, 281, 284, 342, 344, 354, 358, 361, 367, 381, 382, 389, 396, 402, 424, 484, 498, 499, 559, 603, 603, 724, 726, 737, 743, 753, 779], "q = (0, 1/2, 1/2)": [51, 63, 66, 71, 76, 94, 95, 99, 108, 122, 135, 158, 168, 171, 196, 245, 249, 257, 262, 277, 286, 344, 345, 355, 359, 362, 370, 378, 380, 386, 402, 403, 419, 484, 499, 499, 560, 596, 608, 723, 728, 742, 749, 754, 766], "q = (1/2, 0, 0)": [55, 56, 71, 74, 85, 88, 93, 100, 106, 128, 134, 157, 167, 172, 200, 250, 252, 258, 262, 266, 279, 342, 350, 351, 356, 361, 362, 378, 389, 391, 408, 410, 411, 488, 503, 504, 541, 600, 613, 724, 727, 739, 740, 759, 767], "q = (1/2, 0, 1/2)": [59, 66, 71, 73, 89, 89, 90, 95, 109, 116, 138, 155, 170, 173, 200, 246, 252, 255, 265, 266, 282, 341, 347, 353, 356, 358, 362, 376, 385, 392, 405, 412, 416, 488, 503, 504, 543, 601, 613, 724, 726, 734, 742, 762, 765], "q = (1/2, 1/2, 1/2)": [61, 69, 71, 73, 75, 90, 91, 98, 110, 121, 126, 156, 165, 181, 203, 240, 255, 256, 263, 267, 282, 344, 345, 351, 352, 357, 363, 381, 386, 391, 399, 410, 427, 487, 489, 504, 567, 598, 607, 728, 732, 735, 737, 752, 767], "q = (1/2, 1/2, 0)": [64, 68, 69, 73, 81, 88, 89, 92, 111, 119, 138, 151, 163, 178, 204, 244, 253, 256, 261, 265, 283, 345, 347, 351, 354, 356, 362, 378, 388, 394, 402, 406, 424, 487, 490, 505, 569, 599, 606, 729, 735, 738, 738, 754, 757]}, "dispersion_cm-1": {"(ζ, 0, 0)": {"ζ = 0": [0, 0, 0, 74, 81, 89, 94, 100, 106, 134, 137, 173, 175, 187, 200, 240, 242, 254, 259, 270, 287, 342, 348, 350, 359, 361, 367, 373, 387, 389, 404, 415, 418, 488, 501, 506, 529, 596, 634, 721, 724, 733, 733, 767, 779], "ζ = 1/4*": [32, 36, 62, 67, 85, 89, 95, 102, 105, 132, 136, 155, 170, 189, 197, 244, 248, 256, 260, 276, 278, 342, 347, 353, 356, 361, 365, 378, 384, 391, 401, 411, 420, 488, 502, 504, 536, 597, 625, 723, 725, 735, 740, 758, 775], "ζ = 1/2": [55, 56, 71, 74, 85, 88, 93, 100, 106, 128, 134, 157, 167, 172, 200, 250, 252, 258, 262, 266, 279, 342, 350, 351, 356, 361, 362, 378, 389, 391, 408, 410, 411, 488, 503, 504, 541, 600, 613, 724, 727, 739, 740, 759, 767]}, "(0, ζ, 0)": {"ζ = 0": [0, 0, 0, 74, 79, 89, 94, 100, 108, 134, 137, 175, 176, 187, 200, 239, 242, 252, 259, 270, 290, 342, 350, 350, 359, 367, 373, 374, 382, 389, 399, 407, 415, 488, 496, 506, 533, 601, 634, 721, 723, 733, 737, 767, 779], "ζ = 1/4*": [36, 37, 58, 68, 83, 90, 97, 98, 106, 122, 142, 151, 176, 187, 200, 241, 248, 251, 259, 277, 288, 342, 345, 354, 358, 363, 369, 380, 383, 389, 400, 401, 420, 486, 496, 503, 544, 601, 622, 722, 726, 736, 739, 759, 779], "ζ = 1/2": [50, 61, 63, 71, 88, 93, 96, 102, 108, 112, 135, 151, 168, 176, 203, 243, 249, 259, 260, 281, 284, 342, 344, 354, 358, 361, 367, 381, 382, 389, 396, 402, 424, 484, 498, 499, 559, 603, 603, 724, 726, 737, 743, 753, 779]}, "(0, 0, ζ)": {"ζ = 0": [0, 0, 0, 74, 80, 89, 94, 100, 105, 134, 137, 174, 175, 177, 203, 239, 242, 253, 259, 270, 287, 345, 350, 351, 359, 363, 367, 373, 375, 389, 397, 415, 419, 487, 488, 504, 506, 631, 634, 721, 721, 732, 733, 767, 769], "ζ = 1/4*": [17, 23, 31, 66, 81, 90, 96, 100, 107, 125, 135, 170, 176, 180, 206, 240, 242, 251, 258, 272, 287, 345, 350, 353, 358, 365, 367, 370, 378, 389, 397, 415, 421, 487, 488, 504, 506, 631, 634, 721, 722, 732, 733, 767, 770], "ζ = 1/2": [25, 34, 47, 58, 76, 93, 94, 106, 108, 114, 134, 166, 176, 183, 209, 240, 242, 249, 258, 274, 286, 345, 349, 355, 356, 365, 367, 368, 379, 389, 397, 416, 422, 487, 488, 504, 506, 632, 635, 720, 722, 732, 733, 768, 772]}}, "density_of_states": {"bin_width_cm-1": 40, "percent_of_modes": [1, 9, 11, 6, 6, 1, 11, 2, 10, 11, 6, 0, 7, 2, 1, 3, 0, 0, 11, 2]}, "mean_frequency_cm-1": 343, "mean_frequency_by_element_cm-1": {"Pd": 156, "As": 344, "F": 359}, "debye_temperature_of_the_mean_frequency_K": 659, "widest_gap_cm-1": 84, "branch_groups": [{"branches": 15, "range_cm-1": [0, 209], "kinetic_energy_percent": {"F": 66, "Pd": 17, "As": 16}}, {"branches": 6, "range_cm-1": [239, 290], "kinetic_energy_percent": {"F": 95}}, {"branches": 12, "range_cm-1": [341, 427], "kinetic_energy_percent": {"F": 83, "As": 16}}, {"branches": 4, "range_cm-1": [484, 569], "kinetic_energy_percent": {"F": 99}}, {"branches": 2, "range_cm-1": [595, 636], "kinetic_energy_percent": {"F": 90}}, {"branches": 6, "range_cm-1": [720, 783], "kinetic_energy_percent": {"F": 79, "As": 21}}], "zero_point_energy_meV_per_atom": 63.8, "vibrational_free_energy_meV_per_atom": {"50 K": 63, "100 K": 61, "200 K": 50, "298 K": 31, "600 K": -64, "1000 K": -245}, "vibrational_entropy_J_per_K_mol_atoms": {"50 K": 2.4, "100 K": 6.7, "200 K": 15.1, "298 K": 22.1, "600 K": 37.2, "1000 K": 49.3}, "isochoric_heat_capacity_J_per_K_mol_atoms": {"50 K": 4.2, "100 K": 8.8, "200 K": 15.6, "298 K": 19.3, "600 K": 23.2, "1000 K": 24.3}, "isochoric_specific_heat_at_298_K_J_per_g_K": 0.598, "mean_on_site_force_constant_N_per_m": {"Pd": 207, "As": 808, "F": 193}, "rms_displacement_along_one_axis_at_298_K_Å": {"Pd": 0.101, "As": 0.102, "F": 0.135}, "rms_displacement_along_one_axis_at_0_K_Å": {"Pd": 0.039, "As": 0.039, "F": 0.065}, "rms_displacement_by_axis_at_298_K_Å": {"Pd": {"a": 0.1, "b": 0.098, "c": 0.104}, "As": {"a": 0.104, "b": 0.098, "c": 0.104}, "F": {"a": 0.136, "b": 0.132, "c": 0.136}}}, "ground_state": {"method": "r²SCAN+rVV10", "program": "dft", "energy_above_hull_meV_per_atom": 0, "magnetic_order": "antiferromagnetic"}, "notes_on_the_results": {"notes": ["For the interpolation, each force constant, apart from the dipoles' part, which is summed by Ewald's method, is shared among its pair's periodic images, with weights that fall as the seventh power of their distance, and the shares are then adjusted to meet Born and Huang's conditions of rotational invariance and zero stress. That leaves the modes at the superlattice's own wavevectors as they were calculated.", "Calculated apart, the lowest mode is 20 cm⁻¹ at q = (0, 1/6, −1/6), where the interpolation gives 20.", "The zone's boundary is listed only where a wave doubles the cell. The softest mode there has 45% of its kinetic energy on F, 29% on As and 26% on Pd.", "The displacements are rough, since they rest on long waves that slide layers, chains or molecules past one another.", "The forces are those of its calculated antiferromagnetic order at 0 K.", "The dispersion's lines are in the reciprocal axes of the conventional cell, and run from Γ up to the wave that doubles the primitive cell. A point with * is interpolated, which is least sure for the lowest branches, and can make a real mode imaginary, or an imaginary one real. At ζ = 0 the longitudinal modes have their shift for that direction. On a superlattice under 10 Å across, a low mode with * can be off by half or more, as one was in our test of HfVGe."]}, "run_times": {"this_property": ["r²SCAN+rVV10 single point, 241 runs (spin-polarised): from 31 s (30 atoms, 72 k-points) to 5.1 min (90 atoms, 28 k-points) on 16 vCPUs, summing to 6.1 h.", "PBEsol+U single point (30 atoms, 30 k-points, spin-polarised): 9 s on 16 vCPUs (AMD EPYC).", "PBEsol+U relaxation, 3 runs (30 atoms, spin-polarised): from 12 s (30 k-points, 2 steps) to 36 s (30 k-points, 13 steps) on 16 vCPUs (AMD EPYC), summing to 69 s.", "PBEsol+U single point with band energies, 2 runs (30 atoms, 96 k-points, spin-polarised): 27 s (bands at 14 k-points) and 35 s (bands at 68 k-points) on 16 vCPUs (AMD EPYC).", "PBEsol+U DFPT permittivity and Born charges with their ground state (30 atoms, 48 k-points, 64-point k-mesh for the field's response in a reduced basis, spin-polarised): 9.8 min on 16 vCPUs (AMD EPYC).", "phonopy, phonon spectrum and thermal properties from given force constants (15 atoms): 21 s on 4 vCPUs (Intel Xeon).", "phonopy, phonon spectrum and thermal properties from given force constants (15 atoms): 68 s on 1 vCPU (Intel Xeon).", "phonopy, phonon density of states from given force constants (15 atoms): 25 s on 1 vCPU (Intel Xeon).", "phonopy, phonon dispersion from given force constants (15 atoms): 1 s on 1 vCPU (Intel Xeon).", "Together these used 101 vCPU-hours."]}}